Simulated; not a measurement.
{"formula": "YCu6O8", "space_group": "Fm-3m", "property": "dilute substitutional solute", "of": {"solute": "Si"}, "method": {"name": "r²SCAN supercell, relaxed in a fixed cell and corrected for its strain", "program": "dft", "known_error": "In pure non-magnetic metals, plain r²SCAN missed 22 measured heats of solution by 0.13 eV on average and up to 0.5, 32 changes of volume by 0.6 Å³ and up to 3.8, with transition metals' the worst, and 18 bindings with a vacancy by 0.07 eV and up to 0.2, and all three heats at saturation were 0.3 to 0.7 eV too high; no compound was checked; no magnet was checked in this functional."}, "notes": ["One atom of Si took the place of one of Cu or Y or O in a ferrimagnetic supercell of 90 atoms that repeats every 11.3 Å, and the atoms were relaxed in the fixed cell. Each of five unlike sites was calculated.", "The remaining notes are on the crystal's structure and ground state.", "Without a U, r²SCAN can turn an insulating oxide or halide with moments into a metal.", "r²SCAN can give a metal moments that are too large, or that the real one lacks, and can choose the wrong order."], "caution": "Some of these results are doubtful; see the notes after them.", "values": {"replaces": "Cu", "heat_of_solution_from_its_element_eV": -3.84, "chemical_potential_of_the_replaced_atom_for_that_heat_from_its_element_eV": -0.44, "heat_of_solution_at_saturation_eV": 3.72, "change_of_volume_Å3_per_solute_atom": 2.3}, "structure": {"cell": {"a": 9.224}, "sites": [["Y", "4a", 0, 0, 0], ["Cu", "24d", 0, 0.25, 0.25], ["O", "32f", 0.1444, 0.1444, 0.1444]], "relaxed_in": "r²SCAN", "starting_structure": "a calculated one, made by putting other elements into a structure from the Materials Project or the Crystallography Open Database and relaxing it with the learned potential PET-OMat"}, "ground_state": {"method": "r²SCAN", "program": "dft", "energy_above_hull_meV_per_atom": 57, "magnetic_order": "ferrimagnetic"}, "notes_on_the_results": {"notes": ["Its heat of solution on Cu is −3.84 eV, counted from Si (space group Fd-3m), so dissolving it gives off heat. By these energies the host lies above a mixture of other phases, and so can't grow in equilibrium. The conditions that those would set stand in for its growth, and of them the one that favours the solute most is taken, with a chemical potential, counted from the element at 0 K, of −0.44 eV for Cu, in equilibrium with O₂ gas at 1000 K and 1 bar and solid CuO from the Materials Project. The heat would be −3.82 eV on Cu, −3.15 eV on Y, −1.29 eV on O and −1.19 eV on O, in the growth that favours each. So those differences needn't be site preferences. The Si prefers the site of Cu to that of Y by 0.70 eV where the host is grown poorest in Cu or Y, and the site of Cu to that of Y by 0.82 eV where it is poorest in O. At saturation the heat on Cu is 3.72 eV, with chemical potentials, counted from the elements at 0 K, of −7.57 eV for Si and −0.44 eV for Cu, in equilibrium with solid CuO from the Materials Project, solid YCu₂O₄ from the Materials Project and solid Y₂SiO₅ from the Materials Project. The higher the heat at saturation, the less dissolves. The host lies 57 meV per atom above its competing phases of other formulas, and is taken as level with them for the chemical potentials, which is a convention: setting them by the host and some of those phases could move a heat by many times that much.", "With the Si on Cu, relaxing moves the nearest atoms: 4 O by 0.22 Å inwards on average. The Si stays on the site, and as nearest neighbours has 4 O at 1.70 Å. By the cell's stress and the host's bulk modulus, each atom of Si would swell the crystal by 2.3 Å³, or 17% of a mean atom's volume. The Si has next to no moment. It changes the crystal's net moment by −2.37 μB.", "On Cu the Si would change the volume by +2.7 Å³, and has 4 O at 1.70 Å. On Y it would change the volume by −17.7 Å³, and has 8 O at 1.91 to 2.52 Å. On O it would change the volume by +22.2 Å³, ends 1.27 Å off the site, and has 3 O at 1.69 Å. On O it would change the volume by +22.3 Å³, ends 1.29 Å off the site, and has 3 O at 1.69 Å.", "No site between the atoms was calculated. Each cell was relaxed again after the Si had been pushed 0.3 Å off its place, so that no symmetry could hold it. That gained no more than 0.02 eV. A lower form may still have been missed. Zero-point motion and the entropy of vibrations are left out.", "Only the neutral solute was calculated. The host's bands only touch or overlap slightly, so the real crystal may have a gap, and a charged solute may then cost less.", "The remaining notes are on the crystal's structure and ground state.", "In its magnetic order, a distortion strains the crystal by up to 0.5% and shifts atoms by up to 0.02 Å, which is averaged out in the structure that is given."]}, "run_times": {"this_property": ["Choice of a supercell: 2 s on 16 vCPUs (AMD EPYC).", "r²SCAN single point, 8 runs (spin-polarised): from 41 s (15 atoms, 750 k-points) to 36 min (90 atoms, 5×5×5 k-mesh) on 16 vCPUs, summing to 96 min.", "r²SCAN relaxation in a fixed cell, 15 runs (90 atoms, 18 k-points, spin-polarised): from 2.0 min (5 steps) to 12 min (11 steps) on 16 vCPUs (Intel Xeon), summing to 87 min.", "Together these used 49 vCPU-hours.", "Its runs, timed or not, include those on the perfect crystal, but not any shared ones behind its elements' energies and its competing phases."]}}